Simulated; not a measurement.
{"formula": "Na3Hg2", "space_group": "P4_2/mnm", "property": "electric field gradients and quadrupole couplings", "method": {"name": "r²SCAN", "program": "dft", "known_error": "These runs use's own PAW data, which differ from the ground state's."}, "notes": ["The gradients are for atoms at rest. Vzz is the tensor's principal value of largest size. A coupling is the size of eQVzz/h, for the isotope's tabulated quadrupole moment Q (Stone, IAEA, INDC(NDS)-0833, 2021). A site's number counts its element's sites in the structure's order.", "Spin–orbit coupling is left out, which can move the gradients at and beside Hg. In our tests it moved some heavy elements' by next to nothing, and Bi's in Bi₂Se₃ by over half.", "We haven't compared a gradient at Hg with measurement, so the known error doesn't cover it."], "caution": "Some of these results are doubtful; see the notes after them.", "values": {"sites": {"Na1": {"Vzz_1e21_V_per_m2": -0.42, "asymmetry": 0.2, "isotope": "23Na", "quadrupole_coupling_size_MHz": 1.06, "highest_NQR_line_MHz": 0.532}, "Na2": {"Vzz_1e21_V_per_m2": -0.22, "asymmetry": 0.69, "isotope": "23Na", "quadrupole_coupling_size_MHz": 0.557, "highest_NQR_line_MHz": 0.3}, "Na3": {"Vzz_1e21_V_per_m2": -0.49, "asymmetry": 0.03, "isotope": "23Na", "quadrupole_coupling_size_MHz": 1.24, "highest_NQR_line_MHz": 0.622}, "Hg": {"Vzz_1e21_V_per_m2": -6.95, "asymmetry": 0.55, "Vzz_axis": "at 13° to its shortest bond (to Hg)", "isotope": "201Hg", "quadrupole_coupling_size_MHz": 65.0, "highest_NQR_line_MHz": 34.1}}}, "structure": {"cell": {"a": 8.849, "c": 6.914}, "sites": [["Na", "4c", 0, 0.5, 0], ["Na", "4f", 0.1251, 0.1251, 0], ["Na", "4g", 0.3468, 0.6532, 0], ["Hg", "8j", 0.3422, 0.3422, 0.2159]], "relaxed_in": "r²SCAN", "starting_structure": "a calculated one from the Materials Project"}, "ground_state": {"method": "r²SCAN", "program": "dft", "energy_above_hull_meV_per_atom": 53, "magnetic_order": "none"}, "notes_on_the_results": {"notes": ["At Hg, a coarser mesh of k-points changes the gradient by 7%.", "At Na1, Na2 and Na3, a coarser mesh of k-points may change the gradient by up to a quarter, or by 0.04 × 10²¹ V/m² where it is small.", "The remaining notes are on the crystal's structure and ground state.", "The crystal lies 53 meV per atom above another structure of this formula, a measured one (COD 2209338) in space group P4_2/mnm too but with its atoms arranged differently."]}, "run_times": {"this_property": ["r²SCAN single point with electric field gradients (20 atoms, 350 k-points): 52 s on 4 vCPUs (Intel Xeon).", "r²SCAN single point with electric field gradients on a coarser k-mesh as a check (20 atoms, 160 k-points): 80 s on 4 vCPUs (Intel Xeon).", "Together these used 8.8 vCPU-minutes."]}}